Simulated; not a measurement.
{"subject": "Segregation of Si to the coherent interface of Rh(111) with Ru(0001)", "series": ["Guests at the coherent interface of Rh(111) with Ru(0001), in which the guest changes", "Si at the interfaces of Rh (fcc), in which the other material or the faces that meet changes"], "method": "Plane-wave PAW r²SCAN, at a cutoff of 450 eV, with no spin–orbit coupling, zero-point energy or entropy. The periodic cell has 132 sites and one guest for every 0.75 nm² of the interface, 9.3 Å from its images. Its size is fixed, and its second interface, whose atoms are held, is 15.4 Å away across the Rh. The learned potential PET-MAD proposed forms at the interface from 35 starts. r²SCAN relaxed 3 of those forms, mostly the likeliest to be lowest. The perfect crystal, in a cell of 108 sites, was searched likewise. The starts had the guest both on sites and in holes, and an atom that it replaces goes to the perfect crystal. A guest beside a vacancy wasn't tried, and a large one may lie lower there. Nor was it tried on the sites of the Ru or inside that, where it may lie lower. Relaxations ran to 0.015 eV/Å, looser than the program's default, on 6 k-points with a Gaussian smearing of 0.25 eV. Each energy is a single point on 33 k-points, at a smearing of 0.15 eV, with a search for lower electronic states, extrapolated to no smearing. In those the program solves a few k-points and interpolates to the rest, which isn't its default, and the search's trials take a coarser mesh. The other cells' meshes are about as dense. The other methods are such single points on r²SCAN's lowest structures, scaled to their own volume of Rh: PBEsol (360 eV, lengths × 0.9943) and RPBE (360 eV, lengths × 1.0142). Neighbours are an element's atoms up to 1.25 times as far as its nearest. A segregation energy is a form's energy less that of the guest's lowest form in the perfect crystal, so a negative one means that the interface binds it. Whether the guest would dissolve or precipitate isn't tested.", "known_errors": "In our tests on 6 cases at interfaces, twice the area moved the lowest segregation energy by 0.04 eV on average (8% of the mean size, and at most 0.11 eV), and the change in the work of separation by 0.07 eV on average (8% of the mean size, and at most 0.18 eV). Harder searches on other potentials found a form over 0.05 eV lower, in the bulk or at the interface, in none of 20 random cases, and on the faces in 4 of 20. None of those tests had a compound wire or SiO2. ", "lab_check": "Too few measurements could be compared to pass or fail our segregation energies at interfaces. Against the only one, a loosely measured enthalpy at Al's interface with Al₂O₃, r²SCAN bound the guest too weakly, by 57% of the measured size.", "clean_interface": {"method": "r²SCAN", "surface_cells_of_wire_and_partner": [1, 1], "angle_between_their_shortest_lattice_vectors_deg": 0.0, "wire_strain_percent": 0, "partner_principal_strains_percent": [-0.6, -0.6], "wire_thickness_A": 15.4, "partner_thickness_A": 8.5, "wire_atoms_in_a_full_layer": 12, "wire_atoms_added_at_the_interface": 0, "wires_outer_layers": [{"atoms": 12, "spacing_from_the_partners_first_layer_A": 2.16}], "pairs_across_the_interface": {"Rh-Ru": {"shortest_A": 2.66, "within_3.46_A": {"pairs_per_nm2": 48.0, "mean_A": 2.66}}}, "work_of_separation_J_m2": 5.1, "work_of_parting_one_layer_within_the_wire_J_m2": 4.34, "found_by": "learned potentials' searches over translations and the number of the wire's atoms, with the lowest forms relaxed in r²SCAN. The orientation and termination were chosen, and the interface was kept sharp."}, "in_the_perfect_crystal": [{"form": "in place of Rh", "r²SCAN": {"site_without_the_guest": {"neighbours": "12 Rh at a mean 2.69 Å", "Voronoi_volume_A3": 13.7}, "guest_to_neighbours_A": {"Rh": [2.66, 2.66, 2.66, 2.66, 2.66, 2.66, 2.66, 2.66, 2.66, 2.66, 2.66, 2.66]}, "guest_Voronoi_volume_A3": 13.3, "largest_move_of_the_host_A": 0.03, "guest_Bader_charge_e": 0.66}}], "at_the_interface": [{"form": "in place of Rh, 3.3 Å from the plane", "such_places_per_nm2": 15.99, "r²SCAN": {"site_without_the_guest": {"neighbours": "12 Rh at a mean 2.70 Å", "Voronoi_volume_A3": 13.8}, "guest_to_neighbours_A": {"Rh": [2.64, 2.64, 2.64, 2.65, 2.65, 2.65, 2.65, 2.65, 2.66, 2.72, 2.72, 2.73]}, "guest_Voronoi_volume_A3": 13.4, "largest_move_of_the_host_A": 0.04, "guest_Bader_charge_e": 0.62, "segregation_energy_eV": 0.05}}, {"form": "in place of Rh, 1.1 Å from the plane", "such_places_per_nm2": 15.99, "r²SCAN": {"site_without_the_guest": {"neighbours": "3 Ru at a mean 2.66 Å and 9 Rh at a mean 2.70 Å", "Voronoi_volume_A3": 13.7}, "guest_to_neighbours_A": {"Rh": [2.61, 2.61, 2.61, 2.66, 2.66, 2.66, 2.66, 2.66, 2.66], "Ru": [2.73, 2.74, 2.74]}, "guest_Voronoi_volume_A3": 13.4, "largest_move_of_the_host_A": 0.03, "guest_Bader_charge_e": 0.59, "segregation_energy_eV": 0.37}}], "lowest_form": {"segregation_energy_eV": {"r²SCAN": 0.05, "PBEsol": 0.03, "RPBE": 0.04}, "agreement": "In r²SCAN, PBEsol and RPBE the value is within 0.05 eV of zero."}, "cohesion": {"method": "The cell is parted between its two materials by 13 Å of vacuum, with a dipole correction, and relaxed. The change in the work of separation is the guest's energy on the faces less that in its lowest form at the interface (Rice and Wang's measure), so a positive one strengthens it and a negative one embrittles it. This is ideal brittle parting, with no plasticity, and it matters only as far as the guest gathers there. r²SCAN relaxed 3 of the potential's forms on the faces. The two materials stay joined at the cell's second interface.", "lab_check": "This sort missed its lab check, of the sign of a guest's effect on adhesion. With the guest in the lowest form that counted on either face, r²SCAN (in some cases r²SCAN+rVV10) had the right sign in 12 of 13 cases where it lowers a measured adhesion, and in 6 of 11 where it raises one (3 of 11 before we found values on oxides' faces unsound, and stopped counting them). With the guest kept on the wire's face those were 9 of 13 and 9 of 11. Most of the measurements are loose, and a bare face can be far more reactive than a real one.", "doubts": ["Some of these results are doubtful; see the notes after them."], "with_the_guest_on_the_face_of_the_wire": {"form": "in place of Rh, in the outermost plane of the face of Rh", "r²SCAN": {"site_without_the_guest": {"neighbours": "9 Rh at a mean 2.68 Å"}, "guest_to_neighbours_A": {"Rh": [2.53, 2.53, 2.53, 2.65, 2.65, 2.65, 2.65, 2.65, 2.65]}, "largest_move_of_the_host_A": 0.05, "guest_Bader_charge_e": 0.54, "change_in_work_function_eV": -0.05, "segregation_energy_eV": -0.55}, "change_in_work_of_separation_eV_per_guest": {"r²SCAN": -0.6, "PBEsol": -0.61, "RPBE": -0.54}, "at_this_coverage": {"r²SCAN": {"J_m2": -0.13, "percent_of_the_clean_work": -2.5}}, "agreement": "The methods agree on the sign. In r²SCAN, PBEsol and RPBE it lowers the work of separation of the interface. They span 0.07 eV, or 11% of the largest."}, "with_the_guest_on_the_face_of_the_other_material": {"form": "added, 1.7 Å beyond the outermost plane of the face of Ru", "r²SCAN": {"guest_to_neighbours_A": {"Ru": [2.34, 2.34, 2.35]}, "largest_move_of_the_host_A": 0.12, "guest_Bader_charge_e": 0.54, "change_in_work_function_eV": -0.04, "segregation_energy_eV": 0.45}, "change_in_work_of_separation_eV_per_guest": {"r²SCAN": 0.4, "PBEsol": 0.51, "RPBE": 0.38}, "at_this_coverage": {"r²SCAN": {"J_m2": 0.09, "percent_of_the_clean_work": 1.7}}, "agreement": "The methods agree on the sign. In r²SCAN, PBEsol and RPBE it raises the work of this parting, which isn't the easiest. They span 0.13 eV, or 25% of the largest."}, "notes_on_the_results": {"doubts": ["In r²SCAN, on the faces, the cell without the guest is magnetic, which may be an artefact.", "The clean Rh parts more easily within itself, so this isn't where the joint would break, and its own atoms may also gain by staying on the other face."]}}, "structure": {"about": "The lowest form at the interface, relaxed in r²SCAN, in Å, from the guest outwards. The interface is normal to z.", "cell": [[8.062, 4.654, 0.0], [-8.062, 4.654, 0.0], [1.344, -0.776, 23.932]], "atoms": "Si 0.00 0.00 0.00; Rh 0.00 -1.54 -2.15; Rh 1.33 0.77 -2.15; Rh -1.33 0.77 -2.15; Rh 1.33 2.30 0.03; Rh -1.33 2.30 0.03; Rh 2.65 0.00 0.03; Rh -2.65 0.00 0.03; Rh 1.33 -2.30 0.03; Rh -1.33 -2.30 0.03; Rh 0.00 1.54 2.24; Rh 1.34 -0.78 2.24; Rh -1.34 -0.78 2.24; Rh 2.69 -1.55 -2.16; Rh 0.00 3.11 -2.16; Rh -2.69 -1.55 -2.16; Rh 2.69 1.55 2.26; Rh -2.69 1.55 2.26; Rh 0.00 -3.11 2.26; Rh 1.34 -0.78 -4.35; Rh 0.00 1.55 -4.36; Rh -1.34 -0.78 -4.35; Rh 4.03 0.78 -2.16; Rh 2.69 3.10 -2.16; Rh -1.34 -3.88 -2.16; Rh -2.69 3.10 -2.16; Rh -4.03 0.78 -2.16; Rh 4.03 2.33 0.03; Rh -4.03 2.33 0.03; Rh 1.34 3.88 2.25; Rh 4.03 -0.78 2.26; Rh 2.69 -3.11 2.25; Rh -4.03 -0.78 2.25; Ru 0.00 -1.55 4.43; Ru -1.34 0.78 4.43; Ru 1.34 0.78 4.43; Rh 2.69 1.55 -4.36; Rh 0.00 -3.11 -4.36; Rh -2.69 1.55 -4.36; Rh 5.37 0.00 0.03; Rh -5.37 0.00 0.03; Ru -2.68 -1.55 4.42; Ru 2.68 -1.55 4.42; Ru 0.00 3.10 4.42; Rh 1.34 3.87 -4.35; Rh 4.03 -0.77 -4.35; Rh -1.35 3.87 -4.35; Rh -4.03 -0.77 -4.35; Rh -2.68 -3.10 -4.35; Rh 5.37 1.55 2.26; Ru -1.34 -3.88 4.42; Ru 1.34 -3.88 4.42; Ru -4.03 0.78 4.42; Ru 4.03 0.78 4.42; Ru 2.69 3.10 4.42; Rh 0.00 0.00 -6.55; Ru 0.00 1.55 6.54; Ru 1.34 -0.78 6.54; Ru -1.34 -0.78 6.54; Rh 1.34 2.32 -6.55; Rh -1.34 2.32 -6.55; Rh 2.69 0.00 -6.55; Rh -2.69 0.00 -6.55; Rh 1.34 -2.33 -6.55; Rh -1.35 -2.33 -6.55; Rh -5.38 1.55 -4.35; Rh -6.72 0.77 -2.16; Rh 6.72 -0.78 2.25; Ru 5.38 -1.55 4.42; Ru 2.69 1.55 6.54; Ru 0.00 -3.10 6.54; Ru -2.69 1.55 6.54; Ru 1.34 3.88 6.53; Ru -4.03 -0.78 6.53; Ru 4.03 -0.78 6.53; Ru 2.69 -3.10 6.53; Rh 4.03 2.32 -6.55; Rh -4.03 2.32 -6.55; Rh 0.00 4.65 -6.55; Rh 8.06 0.00 0.03; Rh 5.37 0.00 -6.55; Rh -5.38 0.00 -6.55; Ru 5.37 1.55 6.53; Ru -1.34 0.78 8.68; Ru 1.34 0.78 8.68; Ru 0.00 -1.55 8.68; Rh 1.34 0.77 -8.74; Rh 0.00 -1.55 -8.74; Rh -1.34 0.77 -8.74; Ru -2.69 -1.55 8.68; Ru 2.69 -1.55 8.68; Ru 0.00 3.10 8.68; Rh 0.00 3.10 -8.74; Rh 2.69 -1.55 -8.74; Rh -2.69 -1.55 -8.74; Ru 6.72 -0.78 6.54; Ru 4.03 0.78 8.68; Ru 1.34 -3.88 8.68; Ru -4.03 0.78 8.68; Rh 2.69 3.10 -8.74; Rh 4.03 0.77 -8.74; Rh -2.69 3.10 -8.74; Rh -4.03 0.77 -8.74; Ru -5.37 -1.55 8.68; Ru 5.37 -1.55 8.68; Ru 0.00 1.55 10.79; Ru 1.34 -0.78 10.79; Ru -1.34 -0.78 10.79; Ru 6.72 0.78 8.68; Rh 6.72 0.77 -8.74; Rh -6.72 0.77 -8.74; Rh 0.00 1.55 -10.97; Rh 1.34 -0.78 -10.97; Rh -1.34 -0.78 -10.97; Ru 2.69 1.55 10.79; Ru -2.69 1.55 10.79; Ru 0.00 -3.11 10.79; Rh 2.69 1.55 -10.97; Rh -2.69 1.55 -10.97; Rh 0.00 -3.11 -10.97; Ru 1.34 3.88 10.79; Ru 4.03 -0.78 10.79; Ru -4.03 -0.78 10.79; Ru 2.69 -3.11 10.79; Rh 1.34 3.88 -10.97; Rh -1.34 3.88 -10.97; Rh 4.03 -0.78 -10.97; Rh -4.03 -0.78 -10.97; Ru 5.37 1.55 10.79; Rh 5.37 1.55 -10.97; Rh -5.38 1.55 -10.97; Ru 6.72 -0.78 10.79"}, "run_times": ["relaxations with the learned potential PET-MAD, which propose the guest's sites, 3 runs (108 to 132 atoms): 85 to 167 s each on 16 vCPUs (AMD EPYC, Intel Xeon).", "r²SCAN relaxation, 8 runs (108 to 133 atoms): 100 to 1,215 s each on 8 vCPUs (AMD EPYC, Intel Xeon).", "r²SCAN single point, with a search for lower electronic states, in the DFT code, 3 runs (108 to 132 atoms): 33 to 122 s each on one H200.", "PBEsol stresses of the perfect crystal, for its lattice, in the DFT code (1 atoms): 6 s on 16 vCPUs (AMD EPYC).", "PBEsol single point, with a search for lower electronic states, in the DFT code, 2 runs (108 atoms): 144 to 191 s each on 8 vCPUs (AMD EPYC).", "RPBE stresses of the perfect crystal, for its lattice, in the DFT code (1 atoms): 5 s on 16 vCPUs (AMD EPYC).", "RPBE single point, with a search for lower electronic states, in the DFT code, 2 runs (108 atoms): 247 to 358 s each on 8 vCPUs (AMD EPYC).", "r²SCAN single point, with a search for lower electronic states, in the DFT code, 3 runs (132 atoms): 792 to 1,827 s each on 16 vCPUs (Intel Xeon).", "PBEsol single point, with a search for lower electronic states, in the DFT code, 4 runs (132 to 133 atoms): 36 to 46 s each on one H100.", "PBEsol single point, with a search for lower electronic states, in the DFT code (132 atoms): 291 s on 16 vCPUs (AMD EPYC 9R45).", "RPBE single point, with a search for lower electronic states, in the DFT code, 4 runs (132 to 133 atoms): 25 to 43 s each on one H100.", "RPBE single point, with a search for lower electronic states, in the DFT code (132 atoms): 568 s on 16 vCPUs (Intel Xeon 6975P-C).", "r²SCAN relaxation (132 atoms): 20 s on one H200.", "r²SCAN relaxation, 4 runs (132 to 133 atoms): 16 to 25 s each on one H100.", "r²SCAN single point, with a search for lower electronic states, in the DFT code, 3 runs (132 to 133 atoms): 105 to 133 s each on one H100.", "PBEsol single point, with a search for lower electronic states, in the DFT code (132 atoms): 1,099 s on 32 vCPUs (AMD EPYC 9755).", "RPBE single point, with a search for lower electronic states, in the DFT code (132 atoms): 885 s on 32 vCPUs (Intel Xeon)."]}